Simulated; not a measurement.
{"material": "amorphous Hf₀.₈Ti₀.₂O₂ on 4H-SiC", "family": "amorphous insulators on GaN and silicon carbide", "design": {"channel": "4H-SiC", "host": "Hf", "guest": "Ti", "share": 0.2, "nitrogen": 0}, "what": "one periodic stack of amorphous Hf₀.₈Ti₀.₂O₂ and 4H-SiC(0001), with two interfaces", "formula": "Hf24Ti6C120H24O72Si120", "method": "Quenched from the melt with the learned potential PET-MAD, and partly relaxed in r²SCAN with the channel's inner planes held. The barriers use this stack's line-up, HSE06 edges for the channel, and dielectric-dependent PBE0 edges for the vibrating glass. The channel is two mirrored halves, whose backs are capped with hydrogen and face each other across a gap.", "check_against_measurements": {"summary": "Barriers for holes were compared with 18 photoemission values from three groups, mostly of simple oxides on GaN. A change of insulator within one group's values was 0.63 eV off, against 1.03 eV for predicting no change, but among the metal oxides alone it was hardly better than predicting no change. Barriers for electrons failed the same check (1.6 eV off, no better than no change), and oxynitrides, the interface's own dipole and the other properties are unchecked.", "properties": {"barrier for holes": {"bar": "missed, with an error in a change of 0.63 eV, where 0.5 was allowed and predicting no change gives 1.03", "least_change_taken_as_resolved": "0.65 eV"}}, "failed": {"barrier for electrons": "an error in a change of 1.63 eV, against a bar of 0.50 and 1.60 for predicting no change"}}, "known_limit": "Against 12 measured cases on GaN and SiC, ten of this method's conduction edges were within about 0.8 eV, as often high as low. MgO's was about 3 eV too low, and that of an oxide of Al and Ti 1.5 eV too high. So a change in the barrier for electrons between insulators was no better than predicting none.", "caveats": ["By our own rule, a cell is partly crystallised if its cations' strongest Bragg peak is over half a perfect crystal's. Glassy ones have 0.15 to 0.4 of it, and some lie between.", "The hybrid's gaps of these glasses can miss those of real films by about 2 eV either way. Silica's is 9.9 eV against a measured 8.9 (Afanas'ev and Stesmans, 2000), and MgO's barriers on GaN are 2.3 eV for holes and 0.1 for electrons, against a measured 1.2 and 2.8 (Supardan and colleagues, 2019)."], "against_photoemission": "This very pair wasn't compared. In the check's HfO₂ on 4H-SiC, the insulator's conduction edge over the channel's valence edge is 0.23 eV above one group's measured value, and the barrier for holes is 0.57 eV above one group's measured value. This design may miss by another amount.", "quench_ps": 13.8, "partly_crystallised": false, "strongest_bragg_peak_of_the_cations": 0.301, "barriers_ev": {"electrons": 0.195, "holes": 2.262}, "r2scan_gap_at_one_k_point_ev": 1.894, "largest_force_left_ev_angstrom": 0.083, "structure_from_learned_potential": {"lattice_angstrom": [[9.228, 5.328, 0.0], [-9.228, 5.328, 0.0], [0.0, 0.0, 42.907]], "sites_fractional": [["Si", 0.9968, 0.4985, 0.6372], ["Si", 0.1626, 0.8287, 0.6398], ["Si", 0.9993, 0.9993, 0.6381], ["Si", 0.1675, 0.333, 0.6391], ["Si", 0.3337, 0.6675, 0.6396], ["Si", 0.3296, 0.1638, 0.6394], ["Si", 0.4999, 0.5016, 0.6386], ["Si", 0.6614, 0.8334, 0.6396], ["Si", 0.4963, 0.9959, 0.6416], ["Si", 0.6659, 0.3365, 0.6388], ["Si", 0.8313, 0.6673, 0.6382], ["Si", 0.8311, 0.1651, 0.6399], ["C", 0.1656, 0.6646, 0.6243], ["C", 0.3311, 0.9974, 0.6259], ["C", 0.1656, 0.166, 0.6238], ["C", 0.3334, 0.5007, 0.6244], ["C", 0.498, 0.8338, 0.6242], ["C", 0.4979, 0.333, 0.6247], ["C", 0.6643, 0.6681, 0.6244], ["C", 0.8302, 0.9992, 0.6247], ["C", 0.6639, 0.1657, 0.626], ["C", 0.8315, 0.5005, 0.6232], ["C", 0.9993, 0.8325, 0.6241], ["C", 0.9981, 0.3307, 0.6249], ["Si", 0.1668, 0.6666, 0.5802], ["Si", 0.333, 0.9993, 0.5809], ["Si", 0.1667, 0.1666, 0.5801], ["Si", 0.3335, 0.5004, 0.5803], ["Si", 0.4997, 0.8336, 0.5804], ["Si", 0.4995, 0.3333, 0.5803], ["Si", 0.6659, 0.6671, 0.5802], ["Si", 0.8324, 1.0, 0.5804], ["Si", 0.6659, 0.166, 0.5809], ["Si", 0.8329, 0.5001, 0.5797], ["Si", 0.0002, 0.8332, 0.5801], ["Si", 0.9995, 0.3323, 0.5803], ["C", 0.1667, 0.5, 0.5655], ["C", 0.3333, 0.8333, 0.5655], ["C", 0.1667, 1.0, 0.5655], ["C", 0.3333, 0.3333, 0.5655], ["C", 0.5, 0.6667, 0.5655], ["C", 0.5, 0.1667, 0.5655], ["C", 0.6667, 0.5, 0.5655], ["C", 0.8333, 0.8333, 0.5655], ["C", 0.6667, 1.0, 0.5655], ["C", 0.8333, 0.3333, 0.5655], ["C", 0.0, 0.6667, 0.5655], ["C", 0.0, 0.1667, 0.5655], ["Si", 0.1667, 0.5, 0.5213], ["Si", 0.3333, 0.8333, 0.5213], ["Si", 0.1667, 1.0, 0.5213], ["Si", 0.3333, 0.3333, 0.5213], ["Si", 0.5, 0.6667, 0.5213], ["Si", 0.5, 0.1667, 0.5213], ["Si", 0.6667, 0.5, 0.5213], ["Si", 0.8333, 0.8333, 0.5213], ["Si", 0.6667, 1.0, 0.5213], ["Si", 0.8333, 0.3333, 0.5213], ["Si", 0.0, 0.6667, 0.5213], ["Si", 0.0, 0.1667, 0.5213], ["C", 0.1667, 0.6667, 0.5066], ["C", 0.3333, 0.0, 0.5066], ["C", 0.1667, 0.1667, 0.5066], ["C", 0.3333, 0.5, 0.5066], ["C", 0.5, 0.8333, 0.5066], ["C", 0.5, 0.3333, 0.5066], ["C", 0.6667, 0.6667, 0.5066], ["C", 0.8333, 0.0, 0.5066], ["C", 0.6667, 0.1667, 0.5066], ["C", 0.8333, 0.5, 0.5066], ["C", 0.0, 0.8333, 0.5066], ["C", 0.0, 0.3333, 0.5066], ["Si", 0.1667, 0.6667, 0.4626], ["Si", 0.3333, 0.0, 0.4626], ["Si", 0.1667, 0.1667, 0.4626], ["Si", 0.3333, 0.5, 0.4626], ["Si", 0.5, 0.8333, 0.4626], ["Si", 0.5, 0.3333, 0.4626], ["Si", 0.6667, 0.6667, 0.4626], ["Si", 0.8333, 0.0, 0.4626], ["Si", 0.6667, 0.1667, 0.4626], ["Si", 0.8333, 0.5, 0.4626], ["Si", 0.0, 0.8333, 0.4626], ["Si", 0.0, 0.3333, 0.4626], ["C", 1.0, 0.5, 0.4481], ["C", 0.1667, 0.8333, 0.4481], ["C", 0.0, 0.0, 0.4481], ["C", 0.1667, 0.3333, 0.4481], ["C", 0.3333, 0.6667, 0.4481], ["C", 0.3333, 0.1667, 0.4481], ["C", 0.5, 0.5, 0.4481], ["C", 0.6667, 0.8333, 0.4481], ["C", 0.5, 1.0, 0.4481], ["C", 0.6667, 0.3333, 0.4481], ["C", 0.8333, 0.6667, 0.4481], ["C", 0.8333, 0.1667, 0.4481], ["Si", 1.0, 0.5, 0.404], ["Si", 0.1667, 0.8333, 0.404], ["Si", 0.0, 0.0, 0.404], ["Si", 0.1667, 0.3333, 0.404], ["Si", 0.3333, 0.6667, 0.404], ["Si", 0.3333, 0.1667, 0.404], ["Si", 0.5, 0.5, 0.404], ["Si", 0.6667, 0.8333, 0.404], ["Si", 0.5, 1.0, 0.404], ["Si", 0.6667, 0.3333, 0.404], ["Si", 0.8333, 0.6667, 0.404], ["Si", 0.8333, 0.1667, 0.404], ["C", 0.1667, 0.6667, 0.3893], ["C", 0.3333, 0.0, 0.3893], ["C", 0.1667, 0.1667, 0.3893], ["C", 0.3333, 0.5, 0.3893], ["C", 0.5, 0.8333, 0.3893], ["C", 0.5, 0.3333, 0.3893], ["C", 0.6667, 0.6667, 0.3893], ["C", 0.8333, 0.0, 0.3893], ["C", 0.6667, 0.1667, 0.3893], ["C", 0.8333, 0.5, 0.3893], ["C", 0.0, 0.8333, 0.3893], ["C", 0.0, 0.3333, 0.3893], ["H", 0.1667, 0.6667, 0.3643], ["H", 0.3333, 0.0, 0.3643], ["H", 0.1667, 0.1667, 0.3643], ["H", 0.3333, 0.5, 0.3643], ["H", 0.5, 0.8333, 0.3643], ["H", 0.5, 0.3333, 0.3643], ["H", 0.6667, 0.6667, 0.3643], ["H", 0.8333, 0.0, 0.3643], ["H", 0.6667, 0.1667, 0.3643], ["H", 0.8333, 0.5, 0.3643], ["H", 0.0, 0.8333, 0.3643], ["H", 0.0, 0.3333, 0.3643], ["Si", 0.006, 0.5089, 0.0014], ["Si", 0.1704, 0.8351, 0.9984], ["Si", 0.9966, 0.0004, 0.998], ["Si", 0.1732, 0.3384, 0.9996], ["Si", 0.3377, 0.6716, 0.0012], ["Si", 0.338, 0.1712, 0.9976], ["Si", 0.5064, 0.5074, 0.0007], ["Si", 0.6686, 0.841, 0.0018], ["Si", 0.5031, 0.0071, 0.9981], ["Si", 0.6746, 0.3385, 0.9991], ["Si", 0.8374, 0.6702, 0.0018], ["Si", 0.8396, 0.1742, 0.9986], ["C", 0.1713, 0.6719, 0.0154], ["C", 0.3356, 0.0046, 0.0131], ["C", 0.1684, 0.1672, 0.0126], ["C", 0.3384, 0.5041, 0.0151], ["C", 0.5018, 0.8404, 0.0151], ["C", 0.5049, 0.3372, 0.0133], ["C", 0.6703, 0.6729, 0.0154], ["C", 0.8366, 0.0069, 0.0146], ["C", 0.6711, 0.171, 0.0137], ["C", 0.8364, 0.5025, 0.0156], ["C", 0.0046, 0.8382, 0.0138], ["C", 0.0054, 0.339, 0.014], ["Si", 0.1674, 0.6678, 0.059], ["Si", 0.3336, 0.0009, 0.0578], ["Si", 0.1669, 0.1661, 0.0577], ["Si", 0.334, 0.5005, 0.0588], ["Si", 0.5001, 0.8351, 0.0588], ["Si", 0.5007, 0.3335, 0.0581], ["Si", 0.667, 0.6676, 0.0591], ["Si", 0.8342, 0.0017, 0.0586], ["Si", 0.6674, 0.1672, 0.0581], ["Si", 0.8334, 0.4998, 0.0591], ["Si", 0.0014, 0.8348, 0.0582], ["Si", 0.0008, 0.334, 0.0583], ["C", 0.1667, 0.5, 0.0732], ["C", 0.3333, 0.8333, 0.0732], ["C", 0.1667, 1.0, 0.0732], ["C", 0.3333, 0.3333, 0.0732], ["C", 0.5, 0.6667, 0.0732], ["C", 0.5, 0.1667, 0.0732], ["C", 0.6667, 0.5, 0.0732], ["C", 0.8333, 0.8333, 0.0732], ["C", 0.6667, 1.0, 0.0732], ["C", 0.8333, 0.3333, 0.0732], ["C", 0.0, 0.6667, 0.0732], ["C", 0.0, 0.1667, 0.0732], ["Si", 0.1667, 0.5, 0.1174], ["Si", 0.3333, 0.8333, 0.1174], ["Si", 0.1667, 1.0, 0.1174], ["Si", 0.3333, 0.3333, 0.1174], ["Si", 0.5, 0.6667, 0.1174], ["Si", 0.5, 0.1667, 0.1174], ["Si", 0.6667, 0.5, 0.1174], ["Si", 0.8333, 0.8333, 0.1174], ["Si", 0.6667, 1.0, 0.1174], ["Si", 0.8333, 0.3333, 0.1174], ["Si", 0.0, 0.6667, 0.1174], ["Si", 0.0, 0.1667, 0.1174], ["C", 0.1667, 0.6667, 0.1321], ["C", 0.3333, 0.0, 0.1321], ["C", 0.1667, 0.1667, 0.1321], ["C", 0.3333, 0.5, 0.1321], ["C", 0.5, 0.8333, 0.1321], ["C", 0.5, 0.3333, 0.1321], ["C", 0.6667, 0.6667, 0.1321], ["C", 0.8333, 0.0, 0.1321], ["C", 0.6667, 0.1667, 0.1321], ["C", 0.8333, 0.5, 0.1321], ["C", 0.0, 0.8333, 0.1321], ["C", 0.0, 0.3333, 0.1321], ["Si", 0.1667, 0.6667, 0.1761], ["Si", 0.3333, 0.0, 0.1761], ["Si", 0.1667, 0.1667, 0.1761], ["Si", 0.3333, 0.5, 0.1761], ["Si", 0.5, 0.8333, 0.1761], ["Si", 0.5, 0.3333, 0.1761], ["Si", 0.6667, 0.6667, 0.1761], ["Si", 0.8333, 0.0, 0.1761], ["Si", 0.6667, 0.1667, 0.1761], ["Si", 0.8333, 0.5, 0.1761], ["Si", 0.0, 0.8333, 0.1761], ["Si", 0.0, 0.3333, 0.1761], ["C", 1.0, 0.5, 0.1906], ["C", 0.1667, 0.8333, 0.1906], ["C", 0.0, 0.0, 0.1906], ["C", 0.1667, 0.3333, 0.1906], ["C", 0.3333, 0.6667, 0.1906], ["C", 0.3333, 0.1667, 0.1906], ["C", 0.5, 0.5, 0.1906], ["C", 0.6667, 0.8333, 0.1906], ["C", 0.5, 1.0, 0.1906], ["C", 0.6667, 0.3333, 0.1906], ["C", 0.8333, 0.6667, 0.1906], ["C", 0.8333, 0.1667, 0.1906], ["Si", 1.0, 0.5, 0.2347], ["Si", 0.1667, 0.8333, 0.2347], ["Si", 0.0, 0.0, 0.2347], ["Si", 0.1667, 0.3333, 0.2347], ["Si", 0.3333, 0.6667, 0.2347], ["Si", 0.3333, 0.1667, 0.2347], ["Si", 0.5, 0.5, 0.2347], ["Si", 0.6667, 0.8333, 0.2347], ["Si", 0.5, 1.0, 0.2347], ["Si", 0.6667, 0.3333, 0.2347], ["Si", 0.8333, 0.6667, 0.2347], ["Si", 0.8333, 0.1667, 0.2347], ["C", 0.1667, 0.6667, 0.2494], ["C", 0.3333, 0.0, 0.2494], ["C", 0.1667, 0.1667, 0.2494], ["C", 0.3333, 0.5, 0.2494], ["C", 0.5, 0.8333, 0.2494], ["C", 0.5, 0.3333, 0.2494], ["C", 0.6667, 0.6667, 0.2494], ["C", 0.8333, 0.0, 0.2494], ["C", 0.6667, 0.1667, 0.2494], ["C", 0.8333, 0.5, 0.2494], ["C", 0.0, 0.8333, 0.2494], ["C", 0.0, 0.3333, 0.2494], ["H", 0.1667, 0.6667, 0.2744], ["H", 0.3333, 0.0, 0.2744], ["H", 0.1667, 0.1667, 0.2744], ["H", 0.3333, 0.5, 0.2744], ["H", 0.5, 0.8333, 0.2744], ["H", 0.5, 0.3333, 0.2744], ["H", 0.6667, 0.6667, 0.2744], ["H", 0.8333, 0.0, 0.2744], ["H", 0.6667, 0.1667, 0.2744], ["H", 0.8333, 0.5, 0.2744], ["H", 0.0, 0.8333, 0.2744], ["H", 0.0, 0.3333, 0.2744], ["Hf", 0.0835, 0.6532, 0.709], ["O", 0.2606, 0.6928, 0.7322], ["O", 0.6773, 0.3519, 0.6771], ["O", 0.149, 0.8063, 0.6778], ["O", 0.3445, 0.6766, 0.9635], ["O", 0.0792, 0.4791, 0.9099], ["O", 0.5043, 0.4998, 0.6785], ["Ti", 0.6754, 0.7779, 0.766], ["O", 0.3559, 0.188, 0.9582], ["O", 0.9842, 0.4913, 0.6757], ["O", 0.0784, 0.3356, 0.8484], ["O", 0.5031, 0.0239, 0.9601], ["Ti", 0.5273, 0.4779, 0.8318], ["O", 0.5166, 0.3658, 0.7297], ["Hf", 0.9603, 0.3923, 0.8142], ["O", 0.267, 0.8938, 0.8179], ["Hf", 0.2516, 0.7948, 0.7742], ["O", 0.4388, 0.94, 0.7526], ["O", 0.6507, 0.955, 0.9115], ["O", 0.1436, 0.4116, 0.7895], ["Hf", 0.6971, 0.5629, 0.931], ["O", 0.211, 0.289, 0.8943], ["O", 0.8701, 0.2264, 0.7819], ["Hf", 0.2284, 0.4936, 0.8782], ["O", 0.341, 0.7691, 0.9101], ["O", 0.2363, 0.1318, 0.8411], ["Hf", 0.8832, 0.3634, 0.9326], ["O", 0.7097, 0.23, 0.9012], ["O", 0.6555, 0.8397, 0.6784], ["Hf", 0.8049, 0.8087, 0.8349], ["O", 0.6623, 0.8506, 0.9639], ["Hf", 0.3375, 0.3282, 0.7026], ["O", 0.3474, 0.6866, 0.7914], ["Ti", 0.597, 0.3449, 0.7694], ["O", 0.0545, 0.6308, 0.7992], ["O", 0.0031, 0.4084, 0.7301], ["Hf", 0.4672, 0.8269, 0.7111], ["O", 0.6812, 0.5693, 0.7611], ["Hf", 0.3394, 0.354, 0.9315], ["O", 0.5282, 0.3625, 0.9135], ["Ti", 0.043, 0.2943, 0.7539], ["O", 0.8318, 0.6596, 0.9645], ["O", 0.5715, 0.6564, 0.8051], ["O", 0.3935, 0.5184, 0.8461], ["Hf", 0.0791, 0.1494, 0.8603], ["O", 0.6765, 0.2414, 0.7414], ["O", 0.7817, 0.4347, 0.7912], ["O", 0.9632, 0.9874, 0.9601], ["O", 0.7135, 0.5863, 0.8495], ["O", 0.9477, 0.5228, 0.8504], ["Hf", 0.3633, 0.5114, 0.7758], ["O", 0.0997, 0.747, 0.8958], ["O", 0.8801, 0.0319, 0.8393], ["Hf", 0.8452, 0.9786, 0.7059], ["O", 0.6727, 0.9513, 0.7357], ["O", 0.7274, 0.7544, 0.9159], ["O", 0.1941, 0.3433, 0.962], ["O", 0.6898, 0.3428, 0.96], ["Hf", 0.51, 0.1614, 0.9264], ["Hf", 0.8932, 0.6414, 0.7718], ["Hf", 0.7451, 0.3989, 0.8664], ["O", 0.7875, 0.2511, 0.844], ["O", 0.5315, 0.9802, 0.844], ["O", 0.9799, 0.1191, 0.7368], ["O", 0.492, 0.9784, 0.6799], ["O", 0.8528, 0.7983, 0.79], ["O", 0.4532, 0.3854, 0.7928], ["Hf", 0.1034, 0.7368, 0.849], ["O", 0.8284, 0.1646, 0.6799], ["Hf", 0.6842, 0.5734, 0.7115], ["Hf", 0.403, 0.0948, 0.8406], ["O", 0.8239, 0.5035, 0.9083], ["O", 0.1858, 0.3381, 0.6768], ["Hf", 0.4702, 0.7694, 0.8308], ["O", 0.2511, 0.3625, 0.7422], ["O", 0.9187, 0.0721, 0.8972], ["O", 0.5163, 0.5153, 0.9618], ["O", 0.6441, 0.9047, 0.7941], ["Hf", 0.7235, 0.0475, 0.868], ["Hf", 0.8117, 0.325, 0.7053], ["O", 0.1732, 0.8213, 0.9606], ["O", 0.852, 0.1923, 0.9599], ["Hf", 0.4982, 0.7523, 0.9292], ["O", 0.5425, 0.3165, 0.847], ["O", 0.8579, 0.5415, 0.7258], ["O", 0.2652, 0.6712, 0.8526], ["O", 0.326, 0.1693, 0.6775], ["O", 0.8199, 0.663, 0.6757], ["O", 0.0805, 0.7748, 0.7476], ["O", 0.5304, 0.1707, 0.7937], ["O", 0.7917, 0.7894, 0.7289], ["Ti", 0.8202, 0.9491, 0.93], ["Ti", 0.1655, 0.6976, 0.9286], ["O", 0.992, 0.8439, 0.8498], ["O", 0.5022, 0.6604, 0.7423], ["O", 0.4024, 0.5511, 0.9097], ["O", 0.6414, 0.8206, 0.8589], ["O", 0.0077, 0.5223, 0.9632], ["Hf", 0.6411, 0.076, 0.7721], ["O", 0.4058, 0.0763, 0.8876], ["O", 0.3421, 0.6768, 0.6775], ["O", 0.9919, 0.998, 0.6758]]}, "structure_after_r2scan": {"lattice_angstrom": [[9.228, 5.328, 0.0], [-9.228, 5.328, 0.0], [0.0, 0.0, 42.907]], "sites_fractional": [["Si", 0.9965, 0.4965, 0.6377], ["Si", 0.1625, 0.829, 0.6389], ["Si", 0.9977, 0.9972, 0.6381], ["Si", 0.1669, 0.3313, 0.6388], ["Si", 0.3333, 0.6653, 0.639], ["Si", 0.3283, 0.1619, 0.639], ["Si", 0.4984, 0.4987, 0.6385], ["Si", 0.6601, 0.8308, 0.639], ["Si", 0.495, 0.9936, 0.6413], ["Si", 0.6656, 0.3353, 0.6389], ["Si", 0.8319, 0.6655, 0.6383], ["Si", 0.8302, 0.1622, 0.6397], ["C", 0.1647, 0.6632, 0.6244], ["C", 0.331, 0.9966, 0.6254], ["C", 0.1641, 0.164, 0.6237], ["C", 0.3328, 0.4988, 0.6242], ["C", 0.4973, 0.8322, 0.6238], ["C", 0.4973, 0.331, 0.6247], ["C", 0.6642, 0.6655, 0.6246], ["C", 0.8294, 0.9972, 0.6245], ["C", 0.6632, 0.1645, 0.6263], ["C", 0.8316, 0.4989, 0.6234], ["C", 0.9983, 0.8313, 0.6239], ["C", 0.9976, 0.3293, 0.625], ["Si", 0.1664, 0.6661, 0.5802], ["Si", 0.333, 0.9992, 0.5807], ["Si", 0.1662, 0.1661, 0.5801], ["Si", 0.3335, 0.5, 0.5802], ["Si", 0.4995, 0.8334, 0.5802], ["Si", 0.4995, 0.3329, 0.5803], ["Si", 0.6659, 0.6665, 0.5802], ["Si", 0.8323, 0.9997, 0.5803], ["Si", 0.6657, 0.1658, 0.5809], ["Si", 0.8331, 0.4999, 0.5798], ["Si", 0.9999, 0.8329, 0.58], ["Si", 0.9994, 0.3322, 0.5804], ["C", 0.1667, 0.5, 0.5655], ["C", 0.3333, 0.8333, 0.5655], ["C", 0.1667, 1.0, 0.5655], ["C", 0.3333, 0.3333, 0.5655], ["C", 0.5, 0.6667, 0.5655], ["C", 0.5, 0.1667, 0.5655], ["C", 0.6667, 0.5, 0.5655], ["C", 0.8333, 0.8333, 0.5655], ["C", 0.6667, 1.0, 0.5655], ["C", 0.8333, 0.3333, 0.5655], ["C", 0.0, 0.6667, 0.5655], ["C", 0.0, 0.1667, 0.5655], ["Si", 0.1667, 0.5, 0.5213], ["Si", 0.3333, 0.8333, 0.5213], ["Si", 0.1667, 1.0, 0.5213], ["Si", 0.3333, 0.3333, 0.5213], ["Si", 0.5, 0.6667, 0.5213], ["Si", 0.5, 0.1667, 0.5213], ["Si", 0.6667, 0.5, 0.5213], ["Si", 0.8333, 0.8333, 0.5213], ["Si", 0.6667, 1.0, 0.5213], ["Si", 0.8333, 0.3333, 0.5213], ["Si", 0.0, 0.6667, 0.5213], ["Si", 0.0, 0.1667, 0.5213], ["C", 0.1667, 0.6667, 0.5066], ["C", 0.3333, 0.0, 0.5066], ["C", 0.1667, 0.1667, 0.5066], ["C", 0.3333, 0.5, 0.5066], ["C", 0.5, 0.8333, 0.5066], ["C", 0.5, 0.3333, 0.5066], ["C", 0.6667, 0.6667, 0.5066], ["C", 0.8333, 0.0, 0.5066], ["C", 0.6667, 0.1667, 0.5066], ["C", 0.8333, 0.5, 0.5066], ["C", 0.0, 0.8333, 0.5066], ["C", 0.0, 0.3333, 0.5066], ["Si", 0.1667, 0.6667, 0.4626], ["Si", 0.3333, 0.0, 0.4626], ["Si", 0.1667, 0.1667, 0.4626], ["Si", 0.3333, 0.5, 0.4626], ["Si", 0.5, 0.8333, 0.4626], ["Si", 0.5, 0.3333, 0.4626], ["Si", 0.6667, 0.6667, 0.4626], ["Si", 0.8333, 0.0, 0.4626], ["Si", 0.6667, 0.1667, 0.4626], ["Si", 0.8333, 0.5, 0.4626], ["Si", 0.0, 0.8333, 0.4626], ["Si", 0.0, 0.3333, 0.4626], ["C", 1.0, 0.5, 0.4481], ["C", 0.1667, 0.8333, 0.4481], ["C", 0.0, 0.0, 0.4481], ["C", 0.1667, 0.3333, 0.4481], ["C", 0.3333, 0.6667, 0.4481], ["C", 0.3333, 0.1667, 0.4481], ["C", 0.5, 0.5, 0.4481], ["C", 0.6667, 0.8333, 0.4481], ["C", 0.5, 1.0, 0.4481], ["C", 0.6667, 0.3333, 0.4481], ["C", 0.8333, 0.6667, 0.4481], ["C", 0.8333, 0.1667, 0.4481], ["Si", 1.0, 0.5, 0.404], ["Si", 0.1667, 0.8333, 0.404], ["Si", 0.0, 0.0, 0.404], ["Si", 0.1667, 0.3333, 0.404], ["Si", 0.3333, 0.6667, 0.404], ["Si", 0.3333, 0.1667, 0.404], ["Si", 0.5, 0.5, 0.404], ["Si", 0.6667, 0.8333, 0.404], ["Si", 0.5, 1.0, 0.404], ["Si", 0.6667, 0.3333, 0.404], ["Si", 0.8333, 0.6667, 0.404], ["Si", 0.8333, 0.1667, 0.404], ["C", 0.1667, 0.6667, 0.3893], ["C", 0.3333, 0.0, 0.3893], ["C", 0.1667, 0.1667, 0.3893], ["C", 0.3333, 0.5, 0.3893], ["C", 0.5, 0.8333, 0.3893], ["C", 0.5, 0.3333, 0.3893], ["C", 0.6667, 0.6667, 0.3893], ["C", 0.8333, 0.0, 0.3893], ["C", 0.6667, 0.1667, 0.3893], ["C", 0.8333, 0.5, 0.3893], ["C", 0.0, 0.8333, 0.3893], ["C", 0.0, 0.3333, 0.3893], ["H", 0.1667, 0.6667, 0.3643], ["H", 0.3333, 0.0, 0.3643], ["H", 0.1667, 0.1667, 0.3643], ["H", 0.3333, 0.5, 0.3643], ["H", 0.5, 0.8333, 0.3643], ["H", 0.5, 0.3333, 0.3643], ["H", 0.6667, 0.6667, 0.3643], ["H", 0.8333, 0.0, 0.3643], ["H", 0.6667, 0.1667, 0.3643], ["H", 0.8333, 0.5, 0.3643], ["H", 0.0, 0.8333, 0.3643], ["H", 0.0, 0.3333, 0.3643], ["Si", 0.0043, 0.5059, 0.0013], ["Si", 0.1689, 0.8323, 0.9984], ["Si", 0.9943, 0.9969, 0.998], ["Si", 0.1712, 0.3354, 0.9995], ["Si", 0.3352, 0.668, 0.0012], ["Si", 0.3357, 0.1675, 0.9979], ["Si", 0.5039, 0.5041, 0.0006], ["Si", 0.6663, 0.8371, 0.0018], ["Si", 0.5015, 0.0038, 0.9985], ["Si", 0.6723, 0.3357, 0.9993], ["Si", 0.8356, 0.6672, 0.0016], ["Si", 0.8373, 0.1712, 0.999], ["C", 0.1696, 0.6692, 0.0153], ["C", 0.334, 0.0017, 0.0131], ["C", 0.1663, 0.1644, 0.0125], ["C", 0.3365, 0.5013, 0.015], ["C", 0.5, 0.837, 0.0149], ["C", 0.5028, 0.3347, 0.0132], ["C", 0.6688, 0.6699, 0.0151], ["C", 0.8343, 0.0037, 0.0145], ["C", 0.6693, 0.1685, 0.0138], ["C", 0.8351, 0.5004, 0.0155], ["C", 0.0029, 0.8354, 0.0136], ["C", 0.0042, 0.3366, 0.0139], ["Si", 0.1671, 0.6672, 0.0589], ["Si", 0.3331, 0.0002, 0.0578], ["Si", 0.1664, 0.1654, 0.0577], ["Si", 0.3338, 0.5, 0.0588], ["Si", 0.4997, 0.8344, 0.0587], ["Si", 0.5004, 0.3331, 0.0581], ["Si", 0.6666, 0.667, 0.059], ["Si", 0.8337, 0.0011, 0.0585], ["Si", 0.6671, 0.1668, 0.0582], ["Si", 0.8333, 0.4994, 0.059], ["Si", 0.0011, 0.8342, 0.0581], ["Si", 0.0007, 0.3337, 0.0583], ["C", 0.1667, 0.5, 0.0732], ["C", 0.3333, 0.8333, 0.0732], ["C", 0.1667, 1.0, 0.0732], ["C", 0.3333, 0.3333, 0.0732], ["C", 0.5, 0.6667, 0.0732], ["C", 0.5, 0.1667, 0.0732], ["C", 0.6667, 0.5, 0.0732], ["C", 0.8333, 0.8333, 0.0732], ["C", 0.6667, 1.0, 0.0732], ["C", 0.8333, 0.3333, 0.0732], ["C", 0.0, 0.6667, 0.0732], ["C", 0.0, 0.1667, 0.0732], ["Si", 0.1667, 0.5, 0.1174], ["Si", 0.3333, 0.8333, 0.1174], ["Si", 0.1667, 1.0, 0.1174], ["Si", 0.3333, 0.3333, 0.1174], ["Si", 0.5, 0.6667, 0.1174], ["Si", 0.5, 0.1667, 0.1174], ["Si", 0.6667, 0.5, 0.1174], ["Si", 0.8333, 0.8333, 0.1174], ["Si", 0.6667, 1.0, 0.1174], ["Si", 0.8333, 0.3333, 0.1174], ["Si", 0.0, 0.6667, 0.1174], ["Si", 0.0, 0.1667, 0.1174], ["C", 0.1667, 0.6667, 0.1321], ["C", 0.3333, 0.0, 0.1321], ["C", 0.1667, 0.1667, 0.1321], ["C", 0.3333, 0.5, 0.1321], ["C", 0.5, 0.8333, 0.1321], ["C", 0.5, 0.3333, 0.1321], ["C", 0.6667, 0.6667, 0.1321], ["C", 0.8333, 0.0, 0.1321], ["C", 0.6667, 0.1667, 0.1321], ["C", 0.8333, 0.5, 0.1321], ["C", 0.0, 0.8333, 0.1321], ["C", 0.0, 0.3333, 0.1321], ["Si", 0.1667, 0.6667, 0.1761], ["Si", 0.3333, 0.0, 0.1761], ["Si", 0.1667, 0.1667, 0.1761], ["Si", 0.3333, 0.5, 0.1761], ["Si", 0.5, 0.8333, 0.1761], ["Si", 0.5, 0.3333, 0.1761], ["Si", 0.6667, 0.6667, 0.1761], ["Si", 0.8333, 0.0, 0.1761], ["Si", 0.6667, 0.1667, 0.1761], ["Si", 0.8333, 0.5, 0.1761], ["Si", 0.0, 0.8333, 0.1761], ["Si", 0.0, 0.3333, 0.1761], ["C", 1.0, 0.5, 0.1906], ["C", 0.1667, 0.8333, 0.1906], ["C", 0.0, 0.0, 0.1906], ["C", 0.1667, 0.3333, 0.1906], ["C", 0.3333, 0.6667, 0.1906], ["C", 0.3333, 0.1667, 0.1906], ["C", 0.5, 0.5, 0.1906], ["C", 0.6667, 0.8333, 0.1906], ["C", 0.5, 1.0, 0.1906], ["C", 0.6667, 0.3333, 0.1906], ["C", 0.8333, 0.6667, 0.1906], ["C", 0.8333, 0.1667, 0.1906], ["Si", 1.0, 0.5, 0.2347], ["Si", 0.1667, 0.8333, 0.2347], ["Si", 0.0, 0.0, 0.2347], ["Si", 0.1667, 0.3333, 0.2347], ["Si", 0.3333, 0.6667, 0.2347], ["Si", 0.3333, 0.1667, 0.2347], ["Si", 0.5, 0.5, 0.2347], ["Si", 0.6667, 0.8333, 0.2347], ["Si", 0.5, 1.0, 0.2347], ["Si", 0.6667, 0.3333, 0.2347], ["Si", 0.8333, 0.6667, 0.2347], ["Si", 0.8333, 0.1667, 0.2347], ["C", 0.1667, 0.6667, 0.2494], ["C", 0.3333, 0.0, 0.2494], ["C", 0.1667, 0.1667, 0.2494], ["C", 0.3333, 0.5, 0.2494], ["C", 0.5, 0.8333, 0.2494], ["C", 0.5, 0.3333, 0.2494], ["C", 0.6667, 0.6667, 0.2494], ["C", 0.8333, 0.0, 0.2494], ["C", 0.6667, 0.1667, 0.2494], ["C", 0.8333, 0.5, 0.2494], ["C", 0.0, 0.8333, 0.2494], ["C", 0.0, 0.3333, 0.2494], ["H", 0.1667, 0.6667, 0.2744], ["H", 0.3333, 0.0, 0.2744], ["H", 0.1667, 0.1667, 0.2744], ["H", 0.3333, 0.5, 0.2744], ["H", 0.5, 0.8333, 0.2744], ["H", 0.5, 0.3333, 0.2744], ["H", 0.6667, 0.6667, 0.2744], ["H", 0.8333, 0.0, 0.2744], ["H", 0.6667, 0.1667, 0.2744], ["H", 0.8333, 0.5, 0.2744], ["H", 0.0, 0.8333, 0.2744], ["H", 0.0, 0.3333, 0.2744], ["Hf", 0.0717, 0.6602, 0.7075], ["O", 0.2439, 0.685, 0.7301], ["O", 0.6789, 0.354, 0.6776], ["O", 0.1513, 0.8132, 0.677], ["O", 0.3382, 0.6688, 0.9633], ["O", 0.0722, 0.4664, 0.9095], ["O", 0.5011, 0.493, 0.6784], ["Ti", 0.6596, 0.7554, 0.7654], ["O", 0.3514, 0.1804, 0.9584], ["O", 0.9845, 0.4889, 0.6764], ["O", 0.0646, 0.3144, 0.8487], ["O", 0.5012, 0.0176, 0.9604], ["Ti", 0.5138, 0.4569, 0.8314], ["O", 0.5087, 0.3485, 0.7288], ["Hf", 0.948, 0.3725, 0.8144], ["O", 0.2559, 0.8739, 0.8181], ["Hf", 0.2387, 0.7785, 0.7738], ["O", 0.4272, 0.9237, 0.7526], ["O", 0.6445, 0.9406, 0.9116], ["O", 0.1313, 0.3905, 0.7904], ["Hf", 0.6923, 0.5496, 0.9315], ["O", 0.2014, 0.2709, 0.8947], ["O", 0.8574, 0.2056, 0.7829], ["Hf", 0.217, 0.473, 0.878], ["O", 0.3387, 0.7622, 0.9101], ["O", 0.2244, 0.1104, 0.8417], ["Hf", 0.8792, 0.356, 0.9329], ["O", 0.7036, 0.2182, 0.902], ["O", 0.6518, 0.8346, 0.6776], ["Hf", 0.7918, 0.7893, 0.8352], ["O", 0.6573, 0.8417, 0.9636], ["Hf", 0.3312, 0.3207, 0.7025], ["O", 0.3322, 0.6683, 0.7911], ["Ti", 0.5859, 0.3265, 0.7687], ["O", 0.0429, 0.6112, 0.7982], ["O", 0.9901, 0.3771, 0.7309], ["Hf", 0.4574, 0.8195, 0.7104], ["O", 0.6705, 0.5516, 0.7597], ["Hf", 0.3328, 0.3424, 0.9317], ["O", 0.5221, 0.3507, 0.9131], ["Ti", 0.0311, 0.268, 0.755], ["O", 0.8284, 0.6542, 0.9641], ["O", 0.5563, 0.6355, 0.8046], ["O", 0.3752, 0.4929, 0.8445], ["Hf", 0.0679, 0.1306, 0.8609], ["O", 0.6701, 0.2257, 0.7408], ["O", 0.7683, 0.4168, 0.7908], ["O", 0.9591, 0.9797, 0.96], ["O", 0.6991, 0.5677, 0.8492], ["O", 0.9338, 0.5068, 0.8496], ["Hf", 0.3484, 0.4909, 0.7769], ["O", 0.0943, 0.7339, 0.8962], ["O", 0.8681, 0.0125, 0.8396], ["Hf", 0.8356, 0.9622, 0.7058], ["O", 0.663, 0.9416, 0.7345], ["O", 0.7183, 0.7392, 0.9157], ["O", 0.191, 0.3383, 0.9618], ["O", 0.6865, 0.3406, 0.9601], ["Hf", 0.5047, 0.1509, 0.9265], ["Hf", 0.8821, 0.6254, 0.7721], ["Hf", 0.7335, 0.3824, 0.867], ["O", 0.7759, 0.2337, 0.8446], ["O", 0.5224, 0.9641, 0.8432], ["O", 0.9667, 0.0918, 0.7386], ["O", 0.4883, 0.9744, 0.6796], ["O", 0.8366, 0.7775, 0.7903], ["O", 0.4416, 0.3653, 0.7923], ["Hf", 0.0927, 0.7178, 0.8497], ["O", 0.8255, 0.1581, 0.6793], ["Hf", 0.6804, 0.5533, 0.7101], ["Hf", 0.3931, 0.0777, 0.8408], ["O", 0.8181, 0.4928, 0.9079], ["O", 0.1851, 0.335, 0.6765], ["Hf", 0.4566, 0.7536, 0.8303], ["O", 0.2407, 0.3421, 0.7429], ["O", 0.909, 0.0539, 0.8971], ["O", 0.5109, 0.5095, 0.9613], ["O", 0.6298, 0.8836, 0.793], ["Hf", 0.7133, 0.0292, 0.868], ["Hf", 0.8098, 0.3138, 0.7054], ["O", 0.1722, 0.8182, 0.9604], ["O", 0.848, 0.1883, 0.9604], ["Hf", 0.4914, 0.738, 0.9294], ["O", 0.5333, 0.298, 0.8463], ["O", 0.8533, 0.5264, 0.7262], ["O", 0.2537, 0.6519, 0.8529], ["O", 0.3232, 0.1657, 0.6771], ["O", 0.827, 0.6606, 0.6762], ["O", 0.0672, 0.7675, 0.7484], ["O", 0.5185, 0.1525, 0.7928], ["O", 0.7747, 0.7697, 0.7279], ["Ti", 0.8135, 0.9325, 0.9304], ["Ti", 0.1645, 0.6909, 0.9294], ["O", 0.9779, 0.8209, 0.8496], ["O", 0.4849, 0.6433, 0.7433], ["O", 0.3915, 0.5369, 0.909], ["O", 0.6263, 0.8013, 0.8585], ["O", 0.0059, 0.5176, 0.9628], ["Hf", 0.6311, 0.0591, 0.7715], ["O", 0.4017, 0.0634, 0.8876], ["O", 0.343, 0.6721, 0.6767], ["O", 0.9864, 0.9919, 0.6758]]}, "definitions": "The barrier for holes is the channel's valence edge less the insulator's, and that for electrons is the insulator's conduction edge less the channel's. By our own rule, the glass's valence edge passes over one filled level for every 20 anions, which in oxides usually puts it 0.2 to 0.7 eV under the highest, and with nitrogen can put it further. Its conduction edge passes over up to as many empty levels that are spread over fewer than ten atoms.", "run_times": ["r²SCAN and HSE06 on the channel's crystal (8 atoms): 8 s on 16 vCPUs (Intel Xeon).", "melt, quench and vibrations of the glass with PET-MAD, 6 runs (105 atoms): 1,038 to 2,885 s each on 4 vCPUs (AMD EPYC, Intel Xeon).", "r²SCAN relaxation of the glass in the DFT code, 6 runs (105 atoms): 262 to 854 s each on 16 vCPUs (AMD EPYC, Intel Xeon).", "levels of the glass in the DFT code, once with HSE06 and twice with dielectric-dependent PBE0, 6 runs (105 atoms): 416 to 771 s each on 16 vCPUs (AMD EPYC, Intel Xeon).", "melt and quench of the insulator on the channel with PET-MAD, 10 runs (270 atoms): 1,219 to 1,654 s each on 16 vCPUs (AMD EPYC).", "r²SCAN relaxation of the stack in the DFT code, 10 runs (366 atoms): 202 to 742 s each on 16 vCPUs (AMD EPYC, Intel Xeon)."]}